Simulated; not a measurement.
{"formula": "Hf4C2SbS", "space_group": "P-6m2", "property": "Bader charges", "method": {"name": "r²SCAN, with Bader's analysis of the density", "program": "our DFT code", "known_error": "In our tests on over 100 crystals, our DFT code's and VASP's mean charges of an element differed by 0.01 e in the median, and by about 0.3 e at most, in perchlorates, where our DFT code's match a calculation with all the electrons."}, "notes": ["Sites are numbered by element in the order of the structure's list, and are given only where an element's atoms differ by 0.05 e or more.", "A Bader charge is not an oxidation state: in a salt it's usually smaller, and in an alloy it also counts how the atoms share the space.", "Our own script averages the atoms' charges, and gives any maximum of the density on a bond between two like atoms of a non-metal or metalloid to those atoms.", "Electrons between the atoms, as in an electride, count as an atom's unless the density has a maximum there.", "The values leave out spin–orbit coupling."], "structure": {"cell": {"a": 3.398, "c": 12.864}, "sites": [["Hf", "2g", 0, 0, 0.3598], ["Hf", "2h", "1/3", "2/3", 0.1735], ["C", "2i", "2/3", "1/3", 0.2676], ["Sb", "1a", 0, 0, 0], ["S", "1d", "1/3", "2/3", 0.5]], "relaxed_in": "r²SCAN", "starting_structure": "a calculated one from the Open Quantum Materials Database"}, "values": {"mean_charges_e": {"Hf": 1.77, "C": -2.28, "Sb": -1.11, "S": -1.43}, "charges_of_unlike_sites_e": {"Hf1": 1.87, "Hf2": 1.68}, "mean_basin_volumes_Å3": {"Hf": 12.8, "C": 14.6, "Sb": 27.4, "S": 20.8}}, "ground_state": {"method": "r²SCAN", "program": "our DFT code", "energy_above_hull_meV_per_atom": 20, "magnetic_order": "none"}, "run_times": {"this_property": ["Our DFT code, r²SCAN single point with Bader charges (8 atoms, 900 k-points): 42 s on 4 vCPUs (AMD EPYC)."]}}